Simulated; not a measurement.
{"formula": "K3PrAc2Se6", "space_group": "C2/m", "property": "refractive index and optical absorption", "method": {"name": "r²SCAN+rVV10 by independent particles, moved to HSE06's gap, without excitons, local fields, phonons or spin–orbit coupling", "program": "our DFT code", "known_error": "We have no test with 4f electrons held in the core, and in our tests on 54 other crystals with direct gaps over 1.2 eV, it missed the refractive index measured below the gap by 3% on average."}, "notes": ["The 4f electrons of Pr are held in the core, so every transition from or to them is missing, and the real crystal can absorb light below these onsets.", "The onsets share the error of HSE06's gap. In our tests on six semiconductors with 4f electrons in the core, HSE06's gap was narrower than the measured one, mostly an edge of absorption, by 0.35 eV on average and by up to 0.6.", "Coordinates of k are in the reciprocal axes of the conventional cell.", "The remaining notes are on the crystal's structure and ground state.", "Pr is calculated as trivalent, with its 4f electrons held in the core, so their moment and levels are left out. Its PAW file is pslibrary's, regenerated with an added f projector that was set by agreement with VASP.", "The gap in r²SCAN+rVV10 is usually too narrow, but the 4f levels that are left out, above all Pr's and Tb's, can really lie inside a wide gap, and make the real one narrower still.", "With spin–orbit coupling a gap in r²SCAN+rVV10 is usually too narrow, so it needn't be nearer the real one than the gap without.", "The ground state's values with spin–orbit coupling are our DFT code's without it, plus the changes that VASP finds in r²SCAN, since our DFT code can't add it with our PAW files that hold 4f electrons in the core."], "caution": "Some of these results are doubtful; see the notes after them.", "values": {"refractive_index_at_long_wavelengths": 2.21, "electronic_permittivity": 4.89, "refractive_index_at_589_nm": 2.34, "refractive_index_at_589_nm_by_polarisation": {"at 34° from c": 2.24, "along b": 2.39, "at 49° from a": 2.39}, "birefringence_at_long_wavelengths": 0.115, "birefringence_at_589_nm": 0.151, "abbe_number": 12, "onset_of_direct_absorption_at_1_per_μm_eV": 3.37, "onset_above_band_gap_eV": 0.32, "onset_of_direct_absorption_at_10_per_μm_eV": 3.49, "direct_absorption_at_589_nm_per_μm": 0, "efficiency_of_an_ideal_solar_cell_0.5_μm_thick_by_direct_absorption_percent": 2.0}, "structure": {"cell": {"a": 19.921, "b": 4.483, "c": 9.181, "beta": 105.08}, "sites": [["K", "2a", 0, 0, 0], ["K", "4i", 0.3332, 0, 0.6664], ["Pr", "2c", 0, 0, 0.5], ["Ac", "4i", 0.335, 0, 0.17], ["Se", "4i", 0.1565, 0, 0.5925], ["Se", "4i", 0.1726, 0, 0.0688], ["Se", "4i", 0.4959, 0, 0.2757]], "relaxed_in": "r²SCAN+rVV10", "starting_structure": "a calculated one from the Alexandria database"}, "ground_state": {"method": "r²SCAN+rVV10", "program": "our DFT code", "energy_above_hull_meV_per_atom": 5, "magnetic_order_without_4f_moments": "none"}, "notes_on_the_results": {"notes": ["Every transition is moved up by 0.48 eV, which makes the least direct gap 3.17 eV, as in HSE06. The band gap in HSE06 is 3.04 eV, and without phonons nothing is absorbed between the two.", "The transition across r²SCAN+rVV10's least direct gap, at a point near k = (0.44, 0, 0), is weak: its Kane energy 2|p|²/m is 0.08 eV, as a mean over polarisations. The first transition at that point whose mean Kane energy is 1 eV or more lies 0.32 eV higher.", "The polarisations' onsets lie close together: their spread, from where one reaches 1 per μm to where all do, is 0.07 eV.", "Up to 10 eV, the mean ε₂, smoothed by 0.1 eV, has peaks of 5.2 at 4.2 eV and 8.4 at 6.7 eV.", "Sunlight (AM1.5G) offers 1.6 mA/cm² above the band gap of 3.04 eV, of which a film 500 nm thick on a mirror, with no reflection at its front, absorbs 0.8 by direct transitions. With only the radiative loss of a perfect absorber with that gap, a film's efficiency would be 2.0%.", "Spin–orbit coupling, which is left out, narrows the least direct gap by an estimated 0.13 eV, and may move the onsets by as much.", "The remaining notes are on the crystal's structure and ground state.", "The ground state's band edges weren't searched for again with spin–orbit coupling, so its gap with that may be too wide."]}, "run_times": {"this_property": ["Our DFT code, HSE06 single point with band energies (12 atoms, 30 k-points, bands at 6 k-points): 11 min on 32 vCPUs (Intel Xeon).", "Our DFT code, r²SCAN+rVV10 single point with independent-particle optics, 2 runs (12 atoms, 60 k-points): 2.4 min (1 k-point for the optics, 58 empty bands) and 38 min (98 empty bands, k·p interpolation between the k-points) on 4 vCPUs (Intel Xeon).", "Together these used 8.5 vCPU-hours."]}}